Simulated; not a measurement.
{"formula": "Cs5Sb8", "space_group": "P2_1/c", "property": "electric field gradients and quadrupole couplings", "method": {"name": "r²SCAN+rVV10", "program": "dft", "known_error": "In our tests on 74 crystals, 83 quadrupole couplings of various elements lay typically 10% from the measured ones, and within 25% four times in five, though small ones can be far off."}, "notes": ["The gradients are for atoms at rest. Vzz is the tensor's principal value of largest size. A coupling is the size of eQVzz/h, for the isotope's tabulated quadrupole moment Q (Stone, IAEA, INDC(NDS)-0833, 2021). A site's number counts its element's sites in the structure's order.", "Spin–orbit coupling is left out, which can move the gradients at and beside Sb. In our tests it moved some heavy elements' by next to nothing, and Bi's in Bi₂Se₃ by over half.", "The remaining notes are on the crystal's structure and ground state.", "Without spin–orbit coupling, a narrow gap in r²SCAN+rVV10 of a compound of Sb, Te, Hg or Tl can be too wide as well as too narrow."], "caution": "Some of these results are doubtful; see the notes after them.", "structure": {"cell": {"a": 7.236, "b": 11.417, "c": 27.764, "beta": 96.33}, "sites": [["Cs", "4e", 0.0219, 0.0704, 0.4269], ["Cs", "4e", 0.2137, 0.5342, 0.2435], ["Cs", "4e", 0.2428, 0.1007, 0.0211], ["Cs", "4e", 0.2636, 0.1922, 0.19], ["Cs", "4e", 0.4716, 0.6857, 0.6208], ["Sb", "4e", 0.0178, 0.2066, 0.8165], ["Sb", "4e", 0.029, 0.0434, 0.8911], ["Sb", "4e", 0.1936, 0.6427, 0.8366], ["Sb", "4e", 0.2554, 0.7472, 0.4759], ["Sb", "4e", 0.3061, 0.6309, 0.743], ["Sb", "4e", 0.3089, 0.6362, 0.3869], ["Sb", "4e", 0.4381, 0.0977, 0.5279], ["Sb", "4e", 0.4846, 0.0237, 0.626]], "relaxed_in": "r²SCAN+rVV10", "starting_structure": "a measured one from the Crystallography Open Database"}, "values": {"sites": {"Cs1": {"Vzz_1e21_V_per_m2": 2.22, "asymmetry": 0.27, "isotope": "133Cs", "quadrupole_coupling_size_MHz": 0.184, "highest_NQR_line_MHz": 0.039}, "Cs2": {"Vzz_1e21_V_per_m2": -7.93, "asymmetry": 0.35, "isotope": "133Cs", "quadrupole_coupling_size_MHz": 0.658, "highest_NQR_line_MHz": 0.139}, "Cs3": {"Vzz_1e21_V_per_m2": 4.34, "asymmetry": 0.48, "isotope": "133Cs", "quadrupole_coupling_size_MHz": 0.36, "highest_NQR_line_MHz": 0.075}, "Cs4": {"Vzz_1e21_V_per_m2": 4.2, "asymmetry": 0.73, "isotope": "133Cs", "quadrupole_coupling_size_MHz": 0.348, "highest_NQR_line_MHz": 0.07}, "Cs5": {"Vzz_1e21_V_per_m2": 2.65, "asymmetry": 0.8, "isotope": "133Cs", "quadrupole_coupling_size_MHz": 0.22, "highest_NQR_line_MHz": 0.044}, "Sb1": {"Vzz_1e21_V_per_m2": -45.2, "asymmetry": 0.34, "Vzz_axis": "at 80° to its shortest bond (to Sb)", "isotope": "121Sb", "quadrupole_coupling_size_MHz": 593, "highest_NQR_line_MHz": 174}, "Sb2": {"Vzz_1e21_V_per_m2": -43.5, "asymmetry": 0.68, "Vzz_axis": "at 88° to its shortest bond (to Sb)", "isotope": "121Sb", "quadrupole_coupling_size_MHz": 571, "highest_NQR_line_MHz": 159}, "Sb3": {"Vzz_1e21_V_per_m2": -18.4, "asymmetry": 0.23, "Vzz_axis": "at 60° to its shortest bond (to Sb)", "isotope": "121Sb", "quadrupole_coupling_size_MHz": 242, "highest_NQR_line_MHz": 71.9}, "Sb4": {"Vzz_1e21_V_per_m2": -49.1, "asymmetry": 0.4, "Vzz_axis": "at 89° to its shortest bond (to Sb)", "isotope": "121Sb", "quadrupole_coupling_size_MHz": 645, "highest_NQR_line_MHz": 188}, "Sb5": {"Vzz_1e21_V_per_m2": -42.7, "asymmetry": 0.54, "Vzz_axis": "at 88° to its shortest bond (to Sb)", "isotope": "121Sb", "quadrupole_coupling_size_MHz": 561, "highest_NQR_line_MHz": 160}, "Sb6": {"Vzz_1e21_V_per_m2": -20.9, "asymmetry": 0.14, "Vzz_axis": "at 71° to its shortest bond (to Sb)", "isotope": "121Sb", "quadrupole_coupling_size_MHz": 275, "highest_NQR_line_MHz": 82.2}, "Sb7": {"Vzz_1e21_V_per_m2": -21.2, "asymmetry": 0.05, "Vzz_axis": "at 59° to its shortest bond (to Sb)", "isotope": "121Sb", "quadrupole_coupling_size_MHz": 279, "highest_NQR_line_MHz": 83.6}, "Sb8": {"Vzz_1e21_V_per_m2": -44.3, "asymmetry": 0.56, "Vzz_axis": "at 89° to its shortest bond (to Sb)", "isotope": "121Sb", "quadrupole_coupling_size_MHz": 582, "highest_NQR_line_MHz": 166}}}, "ground_state": {"method": "r²SCAN+rVV10", "program": "dft", "energy_above_hull_meV_per_atom": 2, "magnetic_order": "none"}, "notes_on_the_results": {"notes": ["By Löwdin's projections, Sb1's p orbital along the axis of Vzz holds 1.49 electrons, and the two across it 0.98 each on average; Sb4's p orbital along the axis of Vzz holds 1.55 electrons, and the two across it 0.97 each on average; Sb8's p orbital along the axis of Vzz holds 1.53 electrons, and the two across it 0.98 each on average. These counts move charge from anions to cations, so they compare only between sites with like neighbours, and to about 0.03 electron. In our tests such counts followed large changes of a gradient, but not always those of about 10%.", "Where the asymmetry is near 1, Vzz's sign and axis say little."]}, "run_times": {"this_property": ["r²SCAN+rVV10 single point with electric field gradients (52 atoms, 16 k-points): 1.7 min on 16 vCPUs (Intel Xeon).", "r²SCAN+rVV10 single point (52 atoms, 16 k-points): 2.3 min on 16 vCPUs (Intel Xeon).", "Together these used 65 vCPU-minutes."]}}